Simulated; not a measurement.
{"formula": "AgZnSn", "space_group": "I4/mmm", "property": "Bader charges", "method": {"name": "r²SCAN, with Bader's analysis of the density", "program": "our DFT code", "known_error": "In our tests on over 100 crystals, our DFT code's and VASP's mean charges of an element differed by 0.01 e in the median, and by about 0.3 e at most, in perchlorates, where our DFT code's match a calculation with all the electrons."}, "notes": ["A Bader charge is not an oxidation state: in a salt it's usually smaller, and in an alloy it also counts how the atoms share the space.", "Our own script averages the atoms' charges, and gives any maximum of the density on a bond between two like atoms of a non-metal or metalloid to those atoms.", "Electrons between the atoms, as in an electride, count as an atom's unless the density has a maximum there.", "The values leave out spin–orbit coupling.", "The remaining notes are on the crystal's structure and ground state.", "r²SCAN puts grey tin, the reference for Sn, about 0.1 eV per atom too far below white tin, the metal (against the real difference in Mehl et al., arXiv:2010.07168). So a metal's formation energy can be about 0.1 eV too high for each Sn atom, as our fit to measured intermetallics also finds, with a wide scatter. That changes its energy above the hull only where elemental Sn is a competing phase."], "values": {"mean_charges_e": {"Ag": -0.24, "Zn": 0.15, "Sn": 0.08}, "mean_basin_volumes_Å3": {"Ag": 18.7, "Zn": 13.7, "Sn": 26.9}}, "structure": {"cell": {"a": 3.09, "c": 24.876}, "sites": [["Ag", "4e", 0, 0, 0.1557], ["Zn", "4e", 0, 0, 0.2794], ["Sn", "4e", 0, 0, 0.4334]], "relaxed_in": "r²SCAN", "starting_structure": "a calculated one from the Alexandria database"}, "ground_state": {"method": "r²SCAN", "program": "our DFT code", "energy_above_hull_meV_per_atom": 106, "magnetic_order": "none"}, "run_times": {"this_property": ["Our DFT code, r²SCAN single point with Bader charges (6 atoms, 784 k-points): 30 s on 4 vCPUs (Intel Xeon)."]}}